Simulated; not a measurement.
{"material": "amorphous As₂Se₃", "defect": "electrons trapped by the film itself, singly and as a closed-shell pair", "method": "These results are calculated by density functional theory, in the hybrid HSE06 unless a key names another functional. The film is modelled by 6 periodic cells, with no surface, which were chosen from 10 for a low energy and a wide gap. First a learned NEP potential quenched them from the melt at about 0.5 K/ps under 0.3 GPa, and the learned PET-MAD-S 1.6 annealed those. r²SCAN then aged each by keeping whichever of over 100 local disturbances lowered it, and r²SCAN+rVV10 relaxed it to zero stress. Plain r²SCAN then relaxed its atoms once more. Each site is one cell, with the deepest trap that was found in it at each charge. A pair can lie elsewhere than a single carrier, or switch several bonds, so U needn't be one trap's. A plane-wave PAW code relaxed each charge at fixed volume and spin, first in r²SCAN (500 eV) from distorted starts and from the neighbouring charges' structures, and then in HSE06 (450 eV) from the best of those, at Γ. Spin–orbit coupling and zero-point motion are left out. Charged cells have Kumagai and Oba's correction, and vertical levels that of Gake et al., both in our own code, with the film's dielectric constants from perturbation theory in r²SCAN, at Γ in one to three of its cells.", "known_error": "The cell's size and the search weren't tested for this film. In oxides and nitrides each moved a site's level in HSE06 by about 0.2 eV, which is as large as many of these depths. A pair of carriers is seldom located here, and counts as trapped even where it isn't located.", "check_against_measurements": "Only one quantity was checked in a chalcogenide glass. In As₂Se₃, HSE06's U of a trapped electron or hole averaged −0.39 eV, with a standard deviation of 0.31 over 12 values, against −0.72 for native defects from photoconductivity. That has the right sign, but misses our bar of 0.3 eV, and the measured defects needn't be these.", "definitions": "A level is the Fermi level at which two relaxed charges are equal in energy, whatever barrier lies between them. A vertical level keeps the atoms of its first charge, and has no attraction between electron and hole. Each method's edges are its own highest filled and lowest empty levels of the same cell with nothing added. They can be tail states, and they and the film's own traps can lie on the miscoordinated atoms that a fast quench leaves. U is the level at which a charge gains an electron less that at which it loses one. A carrier counts as spread if under about half of it lies in a sphere of 15 atoms' volume. So small a cell can't hold a shallow, hydrogen-like state. A state with no unpaired electron is spin-restricted. Each method has its own state of each charge, which is the lowest that it found, except that one with a spread carrier has to be 0.7 eV lower to count. Charges that weren't tried can be lower, as the film itself can trap further carriers. A bond is any contact within 0.45 Å of the covalent radii's sum that no third atom bridges at over 80°. An atom's spin or share is that in its Voronoi cell.", "charges_tried": ["0", "−1", "−2"], "site": "5 of 6", "the_host_cells_atoms_by_number_of_bonds_in_r2scan": {"As": {"3": 42}, "Se": {"2": 63}}, "structure_before_relaxing_made_from_the_r2scan_host": {"lattice_angstrom": [[14.631, -0.016, 0.086], [-0.021, 14.666, -0.429], [0.093, -0.438, 14.847]], "positions_angstrom": {"As1": [3.5, 9.42, 11.75], "As2": [9.68, 2.71, 6.6], "As3": [9.05, 6.5, 13.01], "As4": [1.56, 3.81, 5.46], "As5": [3.87, 2.2, 12.58], "As6": [13.83, 0.95, 4.56], "As7": [13.37, 8.59, 2.77], "As8": [9.74, 13.89, 7.58], "As9": [6.78, 2.42, 8.79], "As10": [10.58, 9.56, 0.08], "As11": [11.52, 11.03, 6.82], "As12": [10.64, 1.43, 12.96], "As13": [4.11, 0.84, 5.45], "As14": [2.06, 5.01, 12.27], "As15": [11.96, 0.11, 7.08], "As16": [6.98, 10.49, 1.29], "As17": [14.53, 3.42, 9.66], "As18": [12.59, 3.11, 4.46], "As19": [7.08, 1.42, 3.24], "As20": [7.65, 8.81, 4.9], "As21": [7.92, 5.53, 4.73], "As22": [1.98, 14.15, 2.75], "As23": [2.21, 9.26, 3.86], "As24": [0.4, 7.79, 10.98], "As25": [7.58, 9.55, 9.18], "As26": [12.7, 8.0, 7.73], "As27": [12.56, 10.32, 10.58], "As28": [0.17, 12.08, 5.27], "As29": [7.2, 13.88, 9.4], "As30": [5.56, 5.06, 13.48], "As31": [9.22, 11.31, 9.88], "As32": [12.44, 5.58, 7.5], "As33": [10.35, 6.59, 1.97], "As34": [10.34, 1.87, 1.7], "As35": [9.12, 13.43, 1.25], "As36": [4.02, 8.65, 6.73], "As37": [3.33, 11.39, 0.53], "As38": [3.63, 4.27, 8.37], "As39": [4.9, 4.21, 4.22], "As40": [11.92, 13.83, 10.19], "As41": [4.9, 0.21, 10.05], "As42": [2.02, 4.37, 14.72], "Se43": [4.87, 11.31, 11.06], "Se44": [13.18, 12.4, 11.62], "Se45": [8.57, 10.11, 14.26], "Se46": [1.78, 9.63, 10.11], "Se47": [10.44, 14.69, 2.85], "Se48": [13.75, 9.97, 0.81], "Se49": [2.85, 3.17, 3.49], "Se50": [5.58, 11.76, -0.24], "Se51": [7.85, 7.09, 6.6], "Se52": [11.18, 3.6, 13.84], "Se53": [13.45, 13.92, 8.31], "Se54": [10.33, 9.82, 11.38], "Se55": [5.71, 2.64, 5.89], "Se56": [8.02, 12.78, 11.37], "Se57": [10.18, 4.63, 11.97], "Se58": [10.14, 8.97, 2.38], "Se59": [4.92, 13.66, 6.38], "Se60": [7.98, 1.38, 10.59], "Se61": [2.15, 2.66, 9.49], "Se62": [11.94, 11.46, 0.6], "Se63": [0.67, 1.71, 6.21], "Se64": [6.8, 8.68, 11.26], "Se65": [8.4, 4.11, 8.11], "Se66": [11.45, 6.76, 9.35], "Se67": [12.42, 3.07, 2.07], "Se68": [0.11, 5.34, 8.13], "Se69": [2.51, 13.66, 0.46], "Se70": [2.31, 10.91, 13.24], "Se71": [3.99, 5.89, 0.54], "Se72": [10.31, 5.82, 4.25], "Se73": [5.61, 10.91, 8.86], "Se74": [5.2, 14.6, 3.09], "Se75": [7.48, 0.45, 1.06], "Se76": [3.13, 7.31, 4.94], "Se77": [3.46, 13.52, 8.22], "Se78": [6.01, 2.71, 13.57], "Se79": [6.9, 7.16, 3.28], "Se80": [12.73, 6.5, 1.7], "Se81": [5.2, 6.92, 7.95], "Se82": [4.14, -0.18, 12.27], "Se83": [3.15, 6.48, 9.21], "Se84": [5.73, 10.0, 5.63], "Se85": [11.46, 0.14, 14.8], "Se86": [9.36, 11.89, 6.26], "Se87": [2.47, 2.04, 14.53], "Se88": [14.34, 4.75, 4.36], "Se89": [7.98, 12.05, 2.85], "Se90": [7.68, 6.5, 11.06], "Se91": [0.59, 12.17, 2.91], "Se92": [7.53, 5.66, 14.71], "Se93": [8.42, 0.6, 6.58], "Se94": [11.34, 2.16, 8.23], "Se95": [12.67, 1.17, 11.68], "Se96": [0.64, 9.71, 5.63], "Se97": [-0.19, 4.32, 11.86], "Se98": [6.11, 3.42, 2.27], "Se99": [1.55, 7.26, 13.03], "Se100": [13.43, 9.01, 12.36], "Se101": [5.44, 4.07, 9.96], "Se102": [15.01, 1.07, 2.48], "Se103": [1.01, 7.86, 2.26], "Se104": [12.46, 11.99, 4.82], "Se105": [11.1, 8.79, 6.11]}}, "gap_in_hse06_ev": 1.98, "gap_in_r2scan_ev": 1.45, "levels": [{"charges": "0/−1", "above_valence_edge_in_hse06_ev": 1.55, "below_conduction_edge_in_hse06_ev": 0.43, "above_valence_edge_in_r2scan_ev": 1.18}, {"charges": "−1/−2", "above_valence_edge_in_hse06_ev": 0.79, "below_conduction_edge_in_hse06_ev": 1.19, "above_valence_edge_in_r2scan_ev": 0.51}, {"charges": "0/−2", "above_valence_edge_in_hse06_ev": 1.17, "below_conduction_edge_in_hse06_ev": 0.81, "above_valence_edge_in_r2scan_ev": 0.85}], "vertical_levels": [{"from_charge": "−1", "to_charge": "0", "above_valence_edge_in_hse06_ev": 0.4, "below_conduction_edge_in_hse06_ev": 1.57}, {"from_charge": "−1", "to_charge": "−2", "above_valence_edge_in_hse06_ev": 1.38, "below_conduction_edge_in_hse06_ev": 0.59}], "u_by_charge_in_hse06_ev": {"−1": -0.76}, "states_in_hse06": [{"charge": "0", "unpaired_electrons": 0, "lowest_of_the_charges_tried_at_fermi_levels": "below 1.17 eV", "other_minima": [{"uncorrected_energy_over_this_in_hse06_ev": 0.83, "unpaired_electrons": 0}], "unpaired_electrons_tried_in_either_method": [0], "starts": {"HSE06": 2, "r²SCAN": 6}, "largest_force_ev_per_angstrom": 0.02, "relaxed_positions_of_atoms_that_moved_over_0.15_angstrom": {"As3": [8.96, 6.46, 13.14], "As16": [6.98, 10.64, 1.38], "As30": [5.56, 4.82, 13.44], "As42": [1.95, 4.31, 14.57], "Se50": [5.58, 11.96, -0.09], "Se69": [2.38, 13.55, 0.48], "Se71": [3.94, 5.75, 0.41], "Se78": [5.89, 2.47, 13.64], "Se80": [12.69, 6.54, 1.86], "Se82": [4.02, -0.26, 12.15], "Se87": [2.29, 1.97, 14.34], "Se89": [8.06, 12.19, 2.87], "Se92": [7.49, 5.38, 14.72], "Se97": [-0.24, 4.37, 11.72]}}, {"charge": "−1", "unpaired_electrons": 1, "carriers": "bound", "correction_included_in_hse06_ev": 0.08, "new_bonds_between_anions": ["Se51–Se81 at 2.32 Å"], "shortest_new_or_shortened_bonds_of_the_film": ["As20–As21 at 2.49 Å"], "atoms_with_most_spin": [{"atom": "As42", "spin": 0.35, "bonds": "Se at 2.36, Se at 2.37, As at 2.76 Å"}, {"atom": "Se83", "spin": 0.24, "bonds": "As at 2.38, As at 2.55 Å"}], "other_minima": [{"uncorrected_energy_over_this_in_hse06_ev": 0.06, "unpaired_electrons": 1}, {"uncorrected_energy_over_this_in_hse06_ev": 0.29, "unpaired_electrons": 1}], "unpaired_electrons_tried_in_either_method": [1], "starts": {"HSE06": 7, "r²SCAN": 15}, "largest_force_ev_per_angstrom": 0.025, "relaxed_positions_of_atoms_that_moved_over_0.15_angstrom": {"As1": [3.23, 9.55, 11.91], "As2": [9.79, 2.6, 6.61], "As3": [8.95, 6.56, 13.26], "As4": [1.6, 3.68, 5.26], "As6": [13.58, 1.09, 4.27], "As7": [13.38, 9.16, 2.78], "As8": [9.88, 13.86, 7.67], "As9": [6.86, 2.3, 8.72], "As10": [10.23, 10.17, 0.12], "As11": [11.79, 10.99, 6.89], "As12": [10.92, 1.61, 12.83], "As13": [3.97, 0.79, 5.48], "As14": [2.21, 5.05, 12.05], "As16": [6.7, 11.85, 1.47], "As17": [14.79, 3.27, 9.32], "As18": [12.57, 3.36, 4.31], "As19": [7.0, 1.18, 3.37], "As20": [7.37, 9.47, 4.14], "As21": [7.23, 6.98, 4.35], "As22": [1.8, 14.32, 2.48], "As23": [2.31, 9.61, 3.74], "As24": [0.4, 7.75, 10.65], "As25": [7.39, 9.49, 9.45], "As26": [12.91, 7.89, 7.64], "As27": [12.31, 10.22, 10.53], "As28": [0.28, 12.32, 5.14], "As30": [5.61, 4.97, 13.62], "As31": [9.06, 11.26, 10.04], "As32": [12.71, 5.51, 7.2], "As33": [10.26, 7.14, 1.89], "As34": [10.25, 2.37, 1.45], "As35": [9.4, 13.77, 1.43], "As36": [4.24, 8.86, 6.69], "As37": [2.66, 11.42, 0.27], "As38": [3.8, 4.39, 8.47], "As39": [4.84, 4.07, 4.12], "Se43": [4.96, 11.19, 11.41], "Se44": [13.2, 12.22, 11.54], "Se45": [8.34, 11.02, 14.47], "Se46": [1.77, 9.6, 9.93], "Se47": [10.33, 15.53, 2.88], "Se48": [13.44, 10.06, 0.54], "Se49": [2.86, 2.98, 3.31], "Se50": [4.76, 10.88, -0.62], "Se51": [7.73, 7.34, 6.67], "Se52": [11.55, 3.81, 13.57], "Se54": [10.18, 9.87, 11.6], "Se55": [5.53, 2.6, 5.91], "Se56": [7.87, 12.8, 11.45], "Se57": [10.18, 4.91, 12.01], "Se58": [9.97, 9.46, 2.41], "Se61": [2.39, 2.48, 9.03], "Se62": [11.9, 11.82, 0.58], "Se63": [0.52, 1.65, 5.9], "Se64": [6.61, 8.73, 11.57], "Se65": [8.38, 3.97, 7.95], "Se66": [11.65, 6.5, 9.1], "Se67": [12.19, 3.72, 1.97], "Se68": [0.35, 5.27, 7.9], "Se69": [2.62, 13.86, 0.29], "Se70": [1.62, 10.91, 13.02], "Se71": [4.01, 5.76, 0.65], "Se72": [9.55, 6.37, 4.05], "Se73": [5.53, 10.94, 9.05], "Se74": [5.01, 14.48, 3.14], "Se76": [3.47, 7.72, 4.7], "Se79": [5.99, 9.68, 2.2], "Se80": [12.62, 6.91, 2.27], "Se81": [5.6, 7.01, 7.53], "Se83": [3.08, 6.14, 9.91], "Se84": [5.92, 10.31, 5.88], "Se85": [11.53, 0.44, 14.83], "Se86": [9.58, 11.77, 6.47], "Se87": [2.35, 2.06, 14.4], "Se88": [14.48, 4.81, 4.2], "Se89": [8.4, 12.45, 3.16], "Se90": [7.58, 6.55, 11.34], "Se91": [0.49, 12.29, 2.76], "Se92": [7.59, 5.38, 14.89], "Se93": [8.58, 0.48, 6.58], "Se95": [12.98, 1.06, 11.73], "Se96": [0.92, 10.04, 5.66], "Se97": [0.08, 4.11, 11.49], "Se98": [6.24, 3.24, 2.37], "Se99": [1.35, 7.15, 12.79], "Se100": [13.28, 8.73, 12.08], "Se101": [5.64, 3.99, 9.94], "Se102": [14.76, 1.16, 2.2], "Se103": [0.93, 8.19, 2.35], "Se105": [11.3, 8.78, 6.1]}}, {"charge": "−2", "unpaired_electrons": 0, "carriers": "paired, and not located", "lowest_of_the_charges_tried_at_fermi_levels": "above 1.17 eV", "correction_included_in_hse06_ev": 0.35, "new_bonds_between_anions": ["Se51–Se81 at 2.37 Å"], "shortest_new_or_shortened_bonds_of_the_film": ["As20–As21 at 2.49 Å"], "other_minima": [{"uncorrected_energy_over_this_in_hse06_ev": 0.07, "unpaired_electrons": 0}], "unpaired_electrons_tried_in_either_method": [0], "starts": {"HSE06": 3, "r²SCAN": 40}, "largest_force_ev_per_angstrom": 0.033, "relaxed_positions_of_atoms_that_moved_over_0.15_angstrom": {"As1": [3.35, 9.52, 11.88], "As3": [8.93, 6.51, 13.3], "As6": [13.67, 1.06, 4.35], "As7": [13.42, 9.14, 2.77], "As8": [9.89, 13.92, 7.73], "As10": [10.24, 10.13, 0.13], "As11": [11.74, 11.01, 6.92], "As12": [10.92, 1.54, 12.91], "As14": [2.17, 4.99, 12.03], "As16": [6.7, 11.8, 1.49], "As17": [14.68, 3.31, 9.4], "As18": [12.62, 3.3, 4.4], "As19": [7.02, 1.15, 3.37], "As20": [7.35, 9.44, 4.19], "As21": [7.27, 6.97, 4.43], "As22": [1.82, 14.23, 2.51], "As23": [2.33, 9.51, 3.88], "As24": [0.55, 7.75, 10.58], "As25": [7.49, 9.51, 9.46], "As26": [12.8, 7.88, 7.63], "As27": [12.39, 10.23, 10.52], "As28": [0.26, 12.27, 5.17], "As30": [5.56, 4.89, 13.55], "As31": [9.13, 11.29, 10.06], "As32": [12.49, 5.49, 7.26], "As33": [10.29, 7.11, 1.91], "As34": [10.29, 2.32, 1.53], "As35": [9.43, 13.73, 1.48], "As36": [4.22, 8.69, 6.84], "As37": [2.73, 11.35, 0.28], "As38": [3.77, 4.42, 8.29], "As39": [4.95, 4.05, 4.22], "As40": [12.08, 13.79, 10.25], "As42": [1.95, 4.38, 14.48], "Se43": [5.04, 11.21, 11.38], "Se44": [13.31, 12.21, 11.52], "Se45": [8.37, 11.01, 14.5], "Se46": [1.89, 9.63, 9.91], "Se47": [10.36, 15.47, 2.96], "Se48": [13.46, 10.0, 0.51], "Se49": [2.91, 3.05, 3.43], "Se50": [4.85, 10.89, -0.62], "Se51": [7.81, 7.39, 6.71], "Se52": [11.49, 3.74, 13.69], "Se54": [10.27, 9.9, 11.62], "Se55": [5.66, 2.46, 5.9], "Se57": [10.19, 4.86, 12.08], "Se58": [9.99, 9.43, 2.42], "Se61": [2.29, 2.61, 9.12], "Se62": [11.94, 11.76, 0.56], "Se63": [0.59, 1.66, 5.99], "Se64": [6.7, 8.74, 11.58], "Se66": [11.48, 6.58, 9.13], "Se67": [12.22, 3.68, 2.07], "Se68": [0.15, 5.28, 7.93], "Se69": [2.52, 13.78, 0.27], "Se70": [1.72, 10.85, 13.01], "Se71": [3.9, 5.75, 0.5], "Se72": [9.6, 6.36, 4.09], "Se73": [5.61, 10.93, 9.03], "Se74": [5.0, 14.49, 3.04], "Se76": [3.36, 7.56, 4.86], "Se78": [5.84, 2.52, 13.66], "Se79": [6.01, 9.63, 2.2], "Se80": [12.65, 6.89, 2.29], "Se81": [5.69, 6.95, 7.68], "Se84": [5.8, 10.21, 5.88], "Se85": [11.58, 0.4, 14.9], "Se86": [9.55, 11.84, 6.53], "Se87": [2.26, 2.02, 14.33], "Se88": [14.49, 4.79, 4.25], "Se89": [8.4, 12.42, 3.2], "Se90": [7.62, 6.54, 11.33], "Se91": [0.48, 12.22, 2.79], "Se92": [7.5, 5.35, 14.88], "Se93": [8.56, 0.52, 6.65], "Se95": [12.99, 1.06, 11.77], "Se96": [0.82, 9.98, 5.71], "Se97": [-0.03, 4.18, 11.58], "Se98": [6.29, 3.24, 2.42], "Se99": [1.46, 7.17, 12.73], "Se100": [13.39, 8.71, 12.02], "Se102": [14.84, 1.15, 2.28], "Se103": [0.98, 8.17, 2.38], "Se104": [12.51, 12.11, 4.93]}}], "converged_relaxations_on_16_vcpus": {"HSE06": {"count": 12, "median_seconds": 540, "longest_seconds": 835}, "r²SCAN": {"count": 61, "median_seconds": 106, "longest_seconds": 262}}}